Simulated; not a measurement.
{"formula": "Mn3PtS8", "space_group": "R-3m", "property": "lattice thermal conductivity", "of": {"temperature_K": 600}, "method": {"name": "the phonons' Boltzmann equation with three-phonon, four-phonon and isotope scattering but none by spins, and wave-like tunnelling between branches, on forces from r²SCAN+rVV10", "program": "The DFT code, phono3py 4.13 and FourPhonon 1.3, with our own scripts for the force constants and the isotopes' scattering", "known_error": "In our test of r²SCAN+rVV10 near 300 K on 14 crystals of layers or chains, and none of molecules, it was typically a factor of 1.4 from the measured value, and mostly too high. None of those was a metal or a magnet, or held hydrogen. Our tests used an earlier version of our scripts."}, "notes": ["The conductivity is a mean over directions, for the perfect lattice as it is at 0 K, whether or not that survives to this temperature.", "The force constants were fitted to the forces in 46 randomly displaced supercells, with Born charges found by perturbation theory with PBEsol+U, on the crystal as relaxed in that, with a U of 3.9 eV on Mn.", "Across weak bonds the value is the least sure: in three layered crystals, other random supercells moved it by 11 to 24%, and the ratio of the best direction to the worst by up to 37%.", "The strongest bonds set the cubic forces' share, which says little of a loosely held atom.", "The carriers' medians are weighted by the heat that each mode carries, and that of the free path needn't be the product of the other two. These medians follow whichever modes still carry the heat, so more scattering can raise them.", "The carriers' speed along a direction is only its part that way, and the figures that name no direction are of the mean.", "Branches are counted from the lowest at each wavevector.", "The phonons' mesh has 729 wavevectors, and a listed mode's share of the heat is that of all its equivalent wavevectors together. The modes nearest Γ also stand for the longer waves that the mesh misses, so their shares, and those of the lowest frequencies, depend on the mesh.", "Tunnelling between branches is in the conductivity, and is left out of the shares of the heat and of the medians.", "The crystal is taken as perfectly ordered, and any mixing of its elements on one kind of site, as in a solid solution, would usually lower the conductivity, and greatly if their masses differ widely.", "An element's sites are numbered in the order in which the structure lists them.", "The heat capacity and the diffusivity too are the vibrations' alone.", "Wavevectors q are in the reciprocal axes of the conventional cell.", "The values leave out spin–orbit coupling.", "The remaining notes are on the crystal's structure and ground state.", "A non-collinear magnetic order, of which none was calculated, may be lower.", "Without a U, the gap in r²SCAN+rVV10 of a compound with moments on an open d shell can be several times too narrow.", "r²SCAN+rVV10 can choose the wrong magnetic order, or give one to a crystal that really has none."], "caution": "The crystal's structure or ground state is in some doubt; see the notes after the results.", "values": {"conductivity_W_per_m_K": 11, "conductivity_by_axis_W_per_m_K": {"a": 16, "b": 16, "c": 1.4}, "isotopically_pure_conductivity_W_per_m_K": 11, "conductivity_in_100_nm_grains_W_per_m_K": 6.7, "conductivity_by_axis_within_one_100_nm_grain_W_per_m_K": {"a": 9.7, "b": 9.7, "c": 0.79}, "frequency_below_which_heat_is_carried_in_100_nm_grains_cm-1": {"50%": 69, "90%": 148}, "percent_of_heat_by_the_lowest_three_branches_in_100_nm_grains": 73, "lattice_thermal_diffusivity_mm2_per_s": 5.1, "isochoric_heat_capacity_MJ_per_m3_K": 2.12, "heat_carriers": {"median_free_path_nm": 60, "median_speed_km_per_s": 2.8, "median_lifetime_ps": 16, "percent_of_heat_capacity_that_carries_half_the_heat": 2.1}, "heat_carriers_along_the_best_direction": {"median_speed_km_per_s": 2.4, "median_lifetime_ps": 16, "percent_of_heat_capacity_that_carries_half_the_heat": 1.3}, "heat_carriers_along_the_worst_direction": {"median_speed_km_per_s": 1.6, "median_lifetime_ps": 26, "percent_of_heat_capacity_that_carries_half_the_heat": 0.15}, "frequency_below_which_heat_is_carried_cm-1": {"50%": 61, "90%": 117}, "percent_of_heat_by_frequency_cm-1": {"0 to 40": 28, "40 to 60": 20, "60 to 80": 21, "80 to 100": 17, "100 to 120": 5, "120 to 140": 2, "140 to 160": 2, "over 160": 5}, "percent_of_heat_by_branch": {"1": 19, "2": 27, "3": 35, "4": 5, "5": 3, "6": 1, "7 to 36": 9}, "modes_that_carry_the_most_heat": [{"branch": 3, "at": "q = (1/9, 0, 0)", "equivalent_wavevectors": 6, "frequency_cm-1": 35, "speed_km_per_s": 5.3, "lifetime_ps": 50, "percent_of_heat": 3.5}, {"branch": 3, "at": "q = (0, 1/9, 1/3)", "equivalent_wavevectors": 6, "frequency_cm-1": 36, "speed_km_per_s": 5.1, "lifetime_ps": 45, "percent_of_heat": 2.7}, {"branch": 3, "at": "q = (1/9, 0, 1/3)", "equivalent_wavevectors": 6, "frequency_cm-1": 36, "speed_km_per_s": 5.1, "lifetime_ps": 42, "percent_of_heat": 2.5}, {"branch": 3, "at": "q = (1/9, 1/9, 1/3)", "equivalent_wavevectors": 12, "frequency_cm-1": 59, "speed_km_per_s": 4.7, "lifetime_ps": 25, "percent_of_heat": 2.0}, {"branch": 2, "at": "q = (1/9, 0, 0)", "equivalent_wavevectors": 6, "frequency_cm-1": 21, "speed_km_per_s": 3.3, "lifetime_ps": 69, "percent_of_heat": 1.8}, {"branch": 3, "at": "q = (1/9, 1/9, 2/3)", "equivalent_wavevectors": 12, "frequency_cm-1": 60, "speed_km_per_s": 4.5, "lifetime_ps": 20, "percent_of_heat": 1.4}, {"branch": 2, "at": "q = (0, 1/9, 1/3)", "equivalent_wavevectors": 6, "frequency_cm-1": 23, "speed_km_per_s": 3.1, "lifetime_ps": 54, "percent_of_heat": 1.3}, {"branch": 3, "at": "q = (1/9, 1/9, 0)", "equivalent_wavevectors": 6, "frequency_cm-1": 58, "speed_km_per_s": 4.8, "lifetime_ps": 26, "percent_of_heat": 1.2}], "heat_capacity_weighted_anharmonic_linewidth_percent_of_frequency": 0.91, "cubic_forces_at_classical_thermal_displacements_percent_of_harmonic": 23, "four_phonon_percent_of_heat_carrying_phonons_scattering": 12, "tunnelling_percent_of_conductivity": 2}, "structure": {"cell": {"a": 6.764, "c": 17.201}, "sites": [["Mn", "9d", 0.5, 0, 0.5], ["Pt", "3b", 0, 0, 0.5], ["S", "6c", 0, 0, 0.2426], ["S", "18h", 0.1641, 0.8359, 0.0902]], "relaxed_in": "r²SCAN+rVV10", "starting_structure": "a calculated one from the Alexandria database"}, "ground_state": {"method": "r²SCAN+rVV10", "program": "dft", "energy_above_hull_meV_per_atom": 23, "magnetic_order": "antiferromagnetic", "kind_of_order_is_decided_in_this_method": false}, "notes_on_the_results": {"notes": ["The Born charges and ε∞ were averaged over the lattice's symmetry, which moved the charges by up to 2% of the largest one.", "The isotopes' scattering is by Tamura's formula, with each atom's density of modes from our own sum over 27,777 wavevectors, in place of phono3py's widths.", "The forces are those of the antiferromagnetic state that was calculated, at 0 K. Its spins then have less symmetry than the crystal, so the fit averages the force constants over their domains, and misses the harmonic forces by 4.7%. Heat that the spins carry is left out, and so is their scattering of phonons. That scattering would lower the lattice's part, above all where the spins are disordered. In our test at 300 K, MnF₂, MnO and MnTe, and NiO and Fe₂O₃ with a U, came out at 0.7 to 1.4 times their measured conductivities, but Cr₂O₃ at 3.4 times.", "The conductivity along c may not be converged, since the mesh of phonons has no more wavevectors along c than the coarser one that checks it.", "The conductivity would be 19% higher without four-phonon scattering, and 9% lower in the relaxation-time approximation.", "Our own correction for the longest sound waves, which phono3py's mesh samples poorly, gives 7% of the conductivity.", "The grains' walls are taken to scatter every phonon. The conductivity in grains includes 0.25 W/(m K) of tunnelling, which was calculated again with the walls' scattering added to the modes' widths. The values by axis within one grain include tunnelling.", "By the fitted force constants, the lowest optical mode at Γ is 107 cm⁻¹, moving the atoms mostly along c, with 48% of its kinetic energy on Pt, 30% on S (17% on S1 and 13% on S2) and 22% on Mn; and the lowest mode of the waves that double the cell, at q = (0, 0, 3/2), is 23 cm⁻¹, moving the atoms mostly perpendicular to c, with 41% of its kinetic energy on S (31% on S2 and 10% on S1), 32% on Pt and 27% on Mn. Under 40 cm⁻¹ the fit can be off by tens of cm⁻¹, and can hide a weak instability. A mode can be low because its atoms are heavy, so these shares needn't show which atom is held most loosely.", "A separate calculation of its harmonic spectrum, by frozen waves, found no imaginary mode at its own wavevectors.", "The remaining notes are on the crystal's structure and ground state.", "The crystal's relaxation began in space group C2/m with 12 atoms in the primitive cell, and ended within 0.03 Å of the higher symmetry of space group R-3m.", "In its magnetic order, a distortion strains the crystal by up to 0.2% and shifts atoms by up to 0.01 Å, which is averaged out in the structure that is given."]}, "run_times": {"this_property": ["Drawing of randomly displaced supercells: 1 s on 4 vCPUs (AMD EPYC).", "r²SCAN+rVV10 single point, 50 runs (spin-polarised): from 21 s (72 atoms, 6 k-points) to 1.7 min (120 atoms, 2×2×2 k-mesh) on 16 vCPUs (AMD EPYC), summing to 43 min.", "PBEsol+U single point, 7 runs (24 atoms, spin-polarised): from 12 s (24 k-points) to 48 s (96 k-points) on 16 vCPUs (AMD EPYC), summing to 2.1 min.", "PBEsol+U single point, 6 runs (24 atoms, 12 k-points, spin-polarised, light settings): 19 to 31 s each on 4 vCPUs (AMD EPYC), summing to 2.6 min.", "PBEsol+U search for the lowest filling of the orbitals, 2 runs (24 atoms, spin-polarised, light settings): 17 s (8 k-points) and 60 s (12 k-points) on 4 vCPUs (AMD EPYC).", "PBEsol+U relaxation, 2 runs (24 atoms, spin-polarised): 66 s (96 k-points, 2 steps) and 71 s (60 k-points, 7 steps) on 16 vCPUs (AMD EPYC).", "PBEsol+U single point with band energies, 2 runs (24 atoms, 96 k-points, spin-polarised): 69 s (bands at 66 k-points) and 1.8 min (bands at 133 k-points) on 16 vCPUs (AMD EPYC).", "PBEsol+U DFPT permittivity and Born charges with their ground state (24 atoms, 96 k-points, spin-polarised): 26 min on 32 vCPUs (AMD EPYC).", "phono3py and FourPhonon, phonon Boltzmann transport with three-phonon scattering and randomly sampled four-phonon processes, after a fit of force constants to given forces (12 atoms, 729 three-phonon q-points): 4.2 min on 16 vCPUs (Intel Xeon).", "Together these used 29 vCPU-hours."]}}